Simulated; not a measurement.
{"film": "amorphous Ga–Zn oxide (Ga:Zn = 5:1)", "defect": "one H in an oxygen vacancy", "method": "Plane-wave PAW DFT in VASP 6.6.1, with the potentials In_d, Ga_d_GW, Zn, O and H, at 450 eV, in a periodic amorphous cell of about 72 metal atoms, made self-consistent at the one k-point (¼, ¼, ¼). Each run begins with a rough one in PBEsol, which in a charged cell gives a BRMIX warning, as it starts from neutral atoms. Every run is a single point at a structure that r²SCAN relaxed in our DFT code, in a cell that a learned potential had quenched. A defect's structure is a minimum from a search about one site. It needn't be the lowest there, nor its charge the stable one. The cell has one defect for about 100 O, and a uniform background cancels any charge. Its O are matched to the perfect film's by the least movement, which also names any vacant site, and a distance from the defect is from the nearest of that site and its H. r²SCAN and LAK are meta-GGAs, and HSE06 is a screened hybrid. A shift is a core electron's binding energy, as XPS sees it, less its element's mean in the perfect cell. An initial-state shift has no hole, and is that of the depth of r²SCAN's 1s level, for the metals too. A shift with the hole comes from the cost in total energy of taking an electron from one atom's O 1s, In 3d, Ga 2p or Zn 2p shell and out of the cell, while the valence electrons relax, without spin, and the atoms and the other core electrons are held. That cost less the 1s level's depth is set against its mean over eight O, or two atoms of that metal, drawn at random from the perfect cell, and the difference is added to the initial-state shift. A defect's cell is aligned with the perfect one on the levels of the half of the atoms that lie furthest from the defect. The atoms described are any hydroxyl's O, the nearest metal to any H on metal and, where electrons are trapped, the nearby metal or pair of metals whose spheres gain most s electrons in r²SCAN. Beside an H, those must also match the metals that hold the electrons in our DFT code. If that leaves no O or no metal, the most changed one is added, which is that within 4 Å whose 1s level the defect moves most, up or down. In, Ga and Zn count as bonded to O within 2.65, 2.35 and 2.5 Å, and to H within 2.45, 2.2 and 2.25, and H to O within 1.3.", "film's_making": "The film is modelled by 8 cubic, periodic and stoichiometric cells of 174 atoms, with no surface and no hydrogen of their own. A learned potential cooled each from a melt, at 10 K/ps from 1,900 to 700 K, at no pressure. r²SCAN relaxed the cells to zero pressure, though a cube keeps a shear stress of about 1 GPa, and aged them: it put a vacancy (neutral, and +2) or a proton at each O, or a hydride beside each metal atom, relaxed, undid that and relaxed again, and kept any form that was over 0.04 eV lower with no O–O or metal–metal bond. A wider search can still find lower ones. A sputtered or ALD film isn't made so, and its structure may differ.", "known_errors": "An initial-state shift can have the wrong sign beside a defect: in our first 450 or so defects, r²SCAN's hole added 0.4 to 1.0 eV at a hydroxyl, and took 0.3 to 1.0 eV from a metal with trapped electrons, 0.2 ± 0.1 from a hydride's metal and 0.1 ± 0.2 from an O beside a vacancy. Beside a charged defect that was alone, with no free carriers, the shifts would be roughly 0.2 eV higher for each positive charge and lower for each negative one, which can be 100% of them, and that isn't added. The few drawn atoms leave the zero of the shifts with a hole unsure by about 0.04 eV, or 8% of a shift of 0.5 eV. In five defects' cells, a cutoff of 600 eV or four k-points moved r²SCAN's shifts by at most 0.01 eV, or 2% of their mean size. Between gases, such shifts were within about 5% of those of PySCF with all electrons, though each metal had only two or three gases. No larger cell was tried, and no second code has repeated a film.", "lab_check": "Against hydroxyls' measured O 1s shifts in eight crystalline hydroxides and oxyhydroxides, r²SCAN's were 14% (0.16 eV) off on average, mostly too small, which passes our bar of 25%. LAK's and HSE06's were 12% off. In amorphous InGaZnO₄, ZnGa₂O₄ and ZnAl₂O₄, seven separations of O 1s from a metal's line, less the same in that metal's own oxide, were 92% (0.23 eV) off in r²SCAN, which misses that bar, though the sources themselves scatter by 0.1 to 0.3 eV. The shifts of metal–metal bonds in GaSe and InSe had the right sign and were 33% too small, but are too few for a test. No shift at a vacancy or a hydride was checked.", "series": "XPS shifts: single H atoms in oxygen vacancies in amorphous Ga–Zn oxide (Ga:Zn = 5:1)", "cell": {"name": "cell 1, site 151", "atoms_with_no_defect": "Ga60 Zn12 O102", "side_Å": 12.77, "film's_density_g/cm³": 5.2}, "charge": "−1", "hydrogen_is": "H on metal", "metals_about_the_vacant_site_in_the_perfect_film": "Ga2Zn2", "atoms_within_4_Å_of_the_defect_or_described_below,_by_their_numbers_in_this_cell,_xyz_in_Å": "the vacant site: 1.19 -2.75 -2.55; H 173: 0.00 0.00 0.00; Ga 29: 0.71 -1.45 -2.96; Ga 48: -1.24 -0.57 -0.74; Ga 56: 1.31 -3.45 -4.10; O 143: 1.27 -1.63 -1.16; Zn 69: 0.56 1.81 -0.34; Ga 3: 2.51 -2.96 -0.96; Zn 62: 2.00 -0.66 0.43; O 154: -0.36 1.81 1.42; O 156: 2.25 1.25 0.32; O 87: -2.45 0.78 -0.41; O 73: 3.87 -2.34 -2.26; O 167: 1.40 -0.68 2.31; O 99: 2.20 -0.26 -3.39; Ga 35: 0.43 0.82 2.71; O 88: -1.04 -0.90 -2.53; O 157: -1.56 -2.40 -0.44; O 118: 2.05 -5.17 -3.93; Ga 38: 3.55 -1.44 -3.87; O 79: 2.83 -2.71 -5.13; O 129: 1.07 -4.10 0.20; O 162: -0.23 -3.72 -5.11; O 92: 0.27 2.04 -2.31; O 96: 3.15 -4.80 -1.13; O 146: -0.06 -0.75 -4.79; O 168: -1.51 -4.64 -2.54; Ga 57: -2.18 1.91 1.59; Ga 47: 3.53 -5.48 -2.81; Ga 16: -2.43 -3.12 -1.90; O 121: -0.69 -2.83 2.28; Ga 54: -0.65 -3.65 0.65; O 141: 3.14 -2.26 0.66; O 89: -0.69 -0.34 3.73; O 172: 0.71 3.81 -0.23; Ga 4: 0.45 -1.86 3.39; Ga 51: -1.33 -5.09 -4.48; O 93: -3.23 0.62 2.26", "about_this_form": ["A wider search in r²SCAN has since found a lower form at this site and charge.", "Its H is bonded as at charge +1, and metals nearby trap the two further electrons. Except in Ga-rich films with no In, such forms nearly always lie over their site's form at +1 in HSE06, even with the Fermi level at the conduction edge."], "atoms": [{"line": "O 1s of atom 143", "is": "the most changed O within 4 Å", "neighbours_(and_how_many_O_each_metal_has)": "Ga at 1.83 Å (5 O), Ga at 1.90 Å (4 O), Zn at 1.99 Å (4 O)", "from_the_defect_Å": 1.79, "in_the_perfect_film": "Ga at 1.90 Å (5 O), Ga at 1.92 Å (5 O), Zn at 2.01 Å (4 O), Zn at 2.12 Å (5 O)", "moved_from_there_Å": 1.47, "initial-state_shift_in_r²SCAN_eV": -0.95, "of_which_the_change_from_the_perfect_film_eV": -1.05, "shift_with_the_hole_eV": {"r²SCAN": -1.13, "LAK": -1.19, "HSE06": -1.18}}, {"line": "Ga 2p of atom 48", "is": "the nearest metal to an H on metal", "neighbours": "O at 1.84, 1.84 and 1.88 Å; H at 1.55 Å; nearest metal Zn at 3.01 Å", "from_the_defect_Å": 1.55, "in_the_perfect_film": "O at 1.83, 1.87, 1.90, 2.00 and 2.18 Å; nearest metal Zn at 2.88 Å", "moved_from_there_Å": 0.27, "initial-state_shift_in_r²SCAN_eV": -0.12, "of_which_the_change_from_the_perfect_film_eV": -0.31, "shift_with_the_hole_eV": {"r²SCAN": -0.33, "LAK": -0.36, "HSE06": -0.34}}, {"line": "Ga 2p of atom 56", "is": "a metal with a share of the trapped electrons", "neighbours": "O at 1.86, 1.88 and 1.98 Å; nearest metal Ga at 2.38 Å", "from_the_defect_Å": 1.7, "in_the_perfect_film": "O at 1.81, 1.83, 1.86 and 1.88 Å; nearest metal Ga at 3.04 Å", "moved_from_there_Å": 0.18, "s_electrons_gained_in_r²SCAN": 0.14, "initial-state_shift_in_r²SCAN_eV": -0.1, "of_which_the_change_from_the_perfect_film_eV": -0.4, "shift_with_the_hole_eV": {"r²SCAN": -0.5, "LAK": -0.54, "HSE06": -0.54}}, {"line": "Ga 2p of atom 29", "is": "a metal with a share of the trapped electrons", "neighbours": "O at 1.89, 1.90, 1.95 and 2.10 Å; nearest metal Ga at 2.38 Å", "from_the_defect_Å": 1.45, "in_the_perfect_film": "O at 1.87, 1.92, 1.92, 1.93 and 1.94 Å; nearest metal Ga at 2.90 Å", "moved_from_there_Å": 0.53, "s_electrons_gained_in_r²SCAN": 0.09, "initial-state_shift_in_r²SCAN_eV": -0.43, "of_which_the_change_from_the_perfect_film_eV": -0.41, "shift_with_the_hole_eV": {"r²SCAN": -0.84, "LAK": -0.88, "HSE06": -0.89}}], "other_atoms_within_4_Å": {"columns": "the atom (and its neighbours), its distance from the defect in Å, its initial-state shift in r²SCAN, and the change in that from the perfect film, in eV", "rows": ["Zn 69 (4 O and 1 H, was 5 O) 1.93 -0.12 -0.08", "Ga 3 (5 O) 2.08 -0.17 -0.27", "Zn 62 (4 O and 1 H, was 4 O) 2.15 -0.61 -0.31", "O 154 (Ga2Zn, was Ga3Zn) 2.33 -0.38 -0.47", "O 156 (GaZn2, was Ga2Zn2) 2.59 -0.97 -0.44", "O 87 (Ga3) 2.60 -0.25 -0.04", "O 73 (Ga3) 2.73 -0.10 0.10", "O 167 (Ga2Zn) 2.78 -0.69 0.20", "O 99 (Ga3) 2.82 0.16 -0.19", "Ga 35 (4 O, was 5 O) 2.86 -0.43 -0.04", "O 88 (Ga3, was Ga4) 2.88 -0.29 -0.11", "O 157 (Ga3) 2.90 0.19 0.19", "O 118 (Ga2Zn) 2.91 0.08 -0.10", "Ga 38 (4 O) 3.01 0.31 -0.08", "O 79 (Ga3Zn) 3.06 0.50 -0.30", "O 129 (Ga3) 3.07 -0.35 -0.11", "O 162 (Ga3) 3.08 -0.01 -0.40", "O 92 (Ga2Zn) 3.10 0.35 -0.04", "O 96 (Ga3) 3.17 0.45 0.01", "O 146 (Ga3) 3.25 -0.69 -0.60", "O 168 (Ga3) 3.29 0.50 0.33", "Ga 57 (5 O) 3.31 -0.34 0.06", "Ga 47 (4 O) 3.61 0.01 -0.01", "Ga 16 (4 O, was 5 O) 3.69 0.42 0.23", "O 121 (Ga2Zn) 3.70 -0.38 0.09", "Ga 54 (4 O) 3.77 -0.24 0.14", "O 141 (GaZn3) 3.79 -0.74 -0.28", "O 89 (Ga3) 3.80 -0.21 0.27", "O 172 (Ga2Zn) 3.88 0.15 -0.14", "Ga 4 (5 O) 3.89 -0.01 0.24", "Ga 51 (5 O) 3.94 -0.15 -0.01", "O 93 (Ga2) 3.99 -0.90 0.17"]}, "initial-state_shifts_in_r²SCAN_of_the_cell's_101_O": {"mean_change_from_the_perfect_film_of_the_22_within_4_Å_eV": -0.13, "greatest_eV": {"here": 0.97, "at_the_same_sites_in_the_perfect_film": 0.94}, "number_over_+0.8_eV": {"here": 2, "at_the_same_sites_in_the_perfect_film": 3}}, "rough_addition_to_the_shifts_beside_the_defect_if_it_were_alone,_with_no_background_or_free_carriers,_as_a_point_charge_in_the_film's_calculated_static_permittivity_eV": -0.24, "mean_seconds_for_one_hole_on_16_vCPUs,_with_the_last_two_starting_from_r²SCAN's_orbitals": {"the start in PBEsol": 264, "r²SCAN": 329, "LAK": 335, "HSE06": 2784}, "run_times": ["r²SCAN ground state, with core levels and field gradients, in VASP, 2 runs (174 atoms): 551 to 821 s each on 16 vCPUs (AMD EPYC, Intel Xeon).", "single points with a core hole in r²SCAN, then LAK, then HSE06, in VASP, 4 runs (174 atoms): 2,812 to 4,551 s each on 16 vCPUs (AMD EPYC, Intel Xeon).", "LAK ground state, with core levels and field gradients, in VASP (174 atoms): 529 s on 16 vCPUs (AMD EPYC).", "HSE06 ground state, with core levels and field gradients, in VASP (174 atoms): 4,369 s on 16 vCPUs (AMD EPYC)."]}